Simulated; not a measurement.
{"material": "C2/m CuAl(001) on Fm-3m TiC(100)", "family": "joints between two conductors", "design": {"substrate": "TiC", "film": "CuAl", "fit": 1}, "method": "One abrupt interface between two stoichiometric slabs in vacuum, at 0 K, with the film strained to the substrate. Indices are on the axes of each space group's standard setting. Each crystal was relaxed beforehand in r²SCAN+rVV10 in VASP. The learned potential PET-MAD ranked its faces and endings, and with D3 chose the arrangement, and but for magnetic metals and some other magnets set the film's thinning and inner displacements and each slab's far face, which DFT holds as they are. r²SCAN+rVV10 in our DFT code (PAW, 480 eV, dipole correction) relaxed up to 6 Å on each side of the interface, and the same atoms of each slab alone, for up to three pairs of endings. The values are those of the pair with the highest work of separation less the cost of its two cuts, which is the potential's less what the bare slabs gain in DFT.", "check_against_measurements": {"summary": "The works were compared with published values for 30 pairs. The 6 pairs of solid elements, whose values rest on estimated surface energies, were 0.27 J/m² off (root mean square), but the 24 of a metal on a carbide, nitride or boride, mostly measured as liquid drops and then raised by 28% (the median by which the solid metals' calculated surface energies exceed their liquids' measured surface tensions), were 1.3 J/m² too high on average, and their differences hardly beat predicting none (1.15 against 1.26 J/m²). The work functions of 41 faces, nearly all of elements, were 0.31 eV off, and 0.11 eV too low on average. Works between other compounds, and the distance, are unchecked. About a fifth of the library was added after this comparison: most of its magnets, ordered alloys and semimetals, every crystal of over 24 atoms, and those with Pr, Nd or a noble gas.", "properties": {"work of separation": {"bar": "missed, with an error in a change of 1.18 J/m², against a bar of 0.45 and 1.44 for predicting no change", "least_change_taken_as_resolved": "1.45 J/m²"}, "contact potential": {"bar": "missed, with an error in a change of 0.41 eV, against a bar of 0.30 and 0.82 for predicting no change", "least_change_taken_as_resolved": "0.45 eV"}}}, "warnings": ["Nothing tests how far the two crystals would react in time, or whether this interface could be grown. Other faces, endings or oxygen contents can give very different values."], "caution": "Some of these results are doubtful; see the notes after them.", "substrate": {"formula": "TiC", "space_group": "Fm-3m", "lattice_lengths_A": [4.326, 4.326, 4.326], "face": "(100)", "cells_in_the_ending": 1, "outer_planes_before_relaxing": "TiC, TiC at 2.2 Å", "on_the_relaxed_bare_face": "each element's outermost atom lies at a depth of 0.0 Å for C and 0.1 Å for Ti", "bare_work_function_eV": 4.63}, "film": {"formula": "CuAl", "space_group": "C2/m", "lattice_lengths_A": [11.932, 4.062, 6.834], "face": "(001)", "cells_in_the_ending": 1, "outer_planes_before_relaxing": "Cu₂, Al₂ at 1.4 Å, Al at 1.7 Å, Cu₂ at 3.0 Å", "on_the_relaxed_bare_face": "each element's outermost atom lies at a depth of 0.0 Å for Cu and 1.0 Å for Al", "note": "The lattice lengths are the unstrained crystal's, and the bare levels the strained film's.", "bare_work_function_eV": 4.5}, "fit": "3 cells of CuAl(001) on 8 of TiC(100), with [130] along [001], in 74.9 Å² and 186 atoms; the film is strained by +2.5% and +0.4% in the plane and −1.1% along its normal", "values": {"work_of_separation_J_per_m2": 2.41, "shortest_distance_across_A": 1.91, "contact_potential_eV": -0.13}, "standard_errors": {}, "definitions": {"work_of_separation_J_per_m2": "The energy to part the interface into two relaxed slabs, with the film still strained.", "shortest_distance_across_A": "The shortest distance between an atom of the substrate and one of the film.", "contact_potential_eV": "The film's work function less the substrate's, on the bare faces that join."}, "search": ["the learned potential PET-MAD, with D3's dispersion, relaxed 30 placings of 3 pairs of endings, and has a work of separation of 2.90 J/m² for this one", "TiC ends, before relaxing and in one cell of its face, in TiC, TiC at 2.2 Å", "CuAl ends, before relaxing and in one cell of its face, in Cu₂, Al₂ at 1.4 Å, Al at 1.7 Å, Cu₂ at 3.0 Å"], "other_endings": ["in the same DFT with CuAl ending in CuAl₂, Cu₂ at 1.3 Å, Al₂ at 2.7 Å, which ranks 0.18 J/m² behind: contact potential −0.59 eV and work of separation 2.24 J/m², with a bare work function of 4.04 eV for CuAl and Al–C nearest across (its joined cell's furthest atom, of Cu, moved 0.62 Å)", "in the same DFT with CuAl ending in Cu₂, CuAl₂ at 1.3 Å, Cu₂ at 2.7 Å, which ranks 0.24 J/m² behind: contact potential +0.21 eV and work of separation 2.31 J/m², with a bare work function of 4.83 eV for CuAl and Cu–C nearest across (its joined cell's furthest atom, of Cu, moved 1.35 Å; less sure, for a rearranged joined cell)"], "bonding": "shortest distance across 1.91 Å (Cu–C, the film's atom first); contacts within 1.17 times their covalent radii and 0.7 Å of both atoms' shortest: Cu–C 8.0 per nm² at 1.91–2.02 Å, Al–C 2.7 per nm² at 1.98–2.05 Å, Cu–Ti 2.7 per nm² at 2.71 Å", "structure": {"cell_A": [[6.118, 6.118, 0.0], [-6.118, 6.118, 0.0], [0.0, 0.0, 40.96]], "symbols": "Ti C Ti C Ti C Ti C Ti C Ti C Ti C Ti C Ti C Ti C Ti C Ti C Ti C Ti C Ti C Ti C Ti C Ti C Ti C Ti C Ti C Ti C Ti C Ti C Ti C Ti C Ti C Ti C Ti C Ti C Ti C Ti C Ti C Ti C Ti C Ti C Ti C Ti C Ti C Ti C Ti C Ti C Ti C Ti C Ti C Ti C Ti C Ti C Al Cu Al Cu Cu Al Al Al Cu Cu Al Cu Al Cu Cu Al Al Al Cu Cu Al Cu Al Cu Cu Al Al Al Cu Cu Al Cu Al Cu Cu Al Al Al Cu Cu Al Cu Al Cu Cu Al Al Al Cu Cu Al Cu Al Cu Cu Al Al Al Cu Cu Al Cu Al Cu Cu Al Al Al Cu Cu Al Cu Al Cu Cu Al Al Al Cu Cu Al Cu Al Cu Cu Al Al Al Cu Cu", "substrate_atoms": 96, "positions_from_the_learned_potential_A": [[-1.53, 4.59, 6.74], [3.06, 9.18, 6.64], [-3.06, 3.06, 8.83], [-1.53, 4.59, 8.82], [-1.53, 4.59, 10.98], [3.06, 9.18, 10.97], [-3.06, 3.06, 13.13], [-1.53, 4.59, 13.14], [-1.55, 4.59, 15.28], [3.06, 9.17, 15.33], [3.05, 9.16, 17.43], [-1.55, 4.59, 17.44], [-1.53, 7.65, 6.74], [-3.06, 6.12, 6.64], [-3.06, 6.12, 8.83], [-1.53, 7.65, 8.82], [-1.53, 7.65, 10.98], [-3.06, 6.12, 10.97], [-3.06, 6.12, 13.13], [-1.53, 7.65, 13.14], [-1.54, 7.64, 15.27], [-3.06, 6.12, 15.33], [-3.07, 6.13, 17.43], [-1.53, 7.66, 17.4], [1.53, 1.53, 6.74], [6.12, 6.12, 6.64], [-0.0, 0.0, 8.83], [1.53, 1.53, 8.82], [1.53, 1.53, 10.98], [-0.0, 12.23, 10.97], [-6.12, 6.12, 13.13], [-4.59, 7.65, 13.14], [-4.58, 7.65, 15.27], [-6.11, 6.11, 15.29], [-6.11, 6.12, 17.32], [1.52, 1.54, 17.49], [1.53, 4.59, 6.74], [-0.0, 3.06, 6.64], [-0.0, 3.06, 8.83], [1.53, 4.59, 8.82], [1.53, 4.59, 10.98], [-0.0, 3.06, 10.97], [-0.0, 3.06, 13.13], [1.53, 4.59, 13.15], [1.53, 4.59, 15.27], [0.0, 3.06, 15.31], [0.01, 3.06, 17.34], [1.52, 4.59, 17.5], [1.53, 7.65, 6.74], [-0.0, 6.12, 6.64], [-0.0, 6.12, 8.83], [1.53, 7.65, 8.82], [1.53, 7.65, 10.98], [-0.0, 6.12, 10.97], [-0.0, 6.12, 13.13], [1.53, 7.64, 13.14], [1.54, 7.65, 15.27], [0.0, 6.11, 15.31], [0.01, 6.12, 17.34], [1.52, 7.63, 17.49], [1.53, 10.71, 6.74], [-0.0, 9.18, 6.64], [-0.0, 9.18, 8.83], [1.53, 10.71, 8.82], [-4.59, 4.59, 10.98], [-0.0, 9.18, 10.97], [0.0, 9.18, 13.13], [-4.59, 4.59, 13.14], [-4.57, 4.59, 15.28], [0.01, 9.17, 15.29], [0.01, 9.17, 17.32], [-4.58, 4.59, 17.49], [4.59, 4.59, 6.74], [3.06, 3.06, 6.64], [3.06, 3.06, 8.83], [4.59, 4.59, 8.82], [4.59, 4.59, 10.98], [-3.06, 9.18, 10.97], [3.06, 3.06, 13.13], [-1.53, 10.7, 13.13], [4.58, 4.59, 15.27], [3.05, 3.06, 15.33], [3.06, 3.07, 17.42], [-1.52, 10.7, 17.39], [4.59, 7.65, 6.74], [3.06, 6.12, 6.64], [3.06, 6.12, 8.83], [4.59, 7.65, 8.82], [-1.53, 1.53, 10.98], [3.06, 6.12, 10.97], [3.06, 6.12, 13.13], [4.59, 7.65, 13.14], [4.58, 7.65, 15.27], [3.05, 6.11, 15.33], [3.06, 6.11, 17.42], [4.59, 7.63, 17.4], [4.93, 6.62, 34.32], [3.53, 4.59, 34.29], [-3.97, 4.58, 34.13], [-0.32, 10.7, 33.19], [-4.88, 6.62, 33.13], [3.41, 4.58, 31.84], [5.49, 6.62, 31.61], [1.38, 10.7, 31.35], [3.55, 6.62, 30.18], [-0.92, 10.7, 30.12], [-3.32, 6.62, 28.89], [1.34, 10.7, 28.86], [-0.12, 0.51, 28.83], [3.6, 6.61, 27.6], [-0.85, 10.71, 27.52], [1.29, 10.68, 26.31], [3.34, 4.59, 26.09], [5.39, 6.64, 25.86], [-4.7, 6.61, 24.65], [-3.04, 4.59, 24.57], [0.63, 10.7, 23.27], [5.28, 6.62, 23.38], [3.8, 4.58, 23.22], [-4.78, 6.73, 22.06], [-3.24, 4.58, 21.98], [5.33, 6.14, 20.99], [1.45, 10.7, 19.54], [3.12, 4.58, 20.5], [-1.09, 10.7, 19.24], [1.24, 1.3, 19.45], [-1.18, 8.66, 34.32], [-2.59, 6.62, 34.29], [2.15, 6.62, 34.13], [-0.32, 6.62, 33.19], [1.24, 8.66, 33.13], [-2.71, 6.62, 31.84], [-0.63, 8.66, 31.61], [1.38, 6.62, 31.35], [-2.57, 8.66, 30.18], [-0.92, 6.62, 30.12], [2.8, 8.66, 28.89], [1.34, 6.62, 28.86], [-0.12, 8.66, 28.83], [-2.52, 8.65, 27.6], [-0.85, 6.63, 27.52], [1.29, 6.6, 26.31], [-2.78, 6.62, 26.09], [-0.72, 8.68, 25.86], [1.42, 8.65, 24.65], [3.08, 6.63, 24.57], [0.62, 6.6, 23.55], [-0.83, 8.66, 23.38], [-2.35, 6.62, 23.25], [1.34, 8.55, 22.07], [2.93, 6.63, 21.96], [-0.78, 9.14, 20.99], [-0.01, 6.33, 20.99], [-2.92, 6.56, 20.56], [-1.27, 7.54, 19.27], [1.23, 7.88, 19.45], [-1.18, 4.58, 34.32], [3.53, 8.66, 34.29], [2.15, 2.54, 34.13], [-0.32, 2.54, 33.19], [1.24, 4.58, 33.13], [3.41, 8.66, 31.84], [-0.63, 4.58, 31.61], [1.38, 2.54, 31.35], [-2.57, 4.58, 30.18], [-0.92, 2.54, 30.12], [2.8, 4.58, 28.89], [1.34, 2.54, 28.86], [-0.12, 4.58, 28.83], [-2.52, 4.58, 27.6], [-0.85, 2.56, 27.52], [1.29, 2.53, 26.31], [3.34, 8.66, 26.09], [-0.72, 4.6, 25.86], [1.42, 4.57, 24.65], [-3.04, 8.67, 24.57], [0.62, 2.56, 23.55], [-0.87, 4.58, 23.13], [-2.35, 2.55, 23.25], [1.38, 4.58, 22.11], [-3.2, 8.65, 21.96], [-1.51, 4.58, 19.41], [-0.0, 2.84, 20.99], [3.2, 8.72, 20.56], [-1.26, 1.64, 19.27], [1.01, 4.58, 19.43]], "relaxed_positions_A": [[-1.53, 4.59, 6.74], [3.06, 9.18, 6.64], [-3.06, 3.06, 8.83], [-1.53, 4.59, 8.82], [-1.53, 4.59, 10.98], [3.06, 9.18, 10.97], [-3.06, 3.06, 13.13], [-1.53, 4.59, 13.14], [-1.54, 4.59, 15.27], [3.06, 9.17, 15.31], [3.05, 9.16, 17.41], [-1.54, 4.59, 17.44], [-1.53, 7.65, 6.74], [-3.06, 6.12, 6.64], [-3.06, 6.12, 8.83], [-1.53, 7.65, 8.82], [-1.53, 7.65, 10.98], [-3.06, 6.12, 10.97], [-3.06, 6.12, 13.13], [-1.53, 7.65, 13.13], [-1.54, 7.65, 15.27], [-3.06, 6.12, 15.31], [-3.07, 6.13, 17.41], [-1.53, 7.65, 17.41], [1.53, 1.53, 6.74], [6.12, 6.12, 6.64], [-0.0, 0.0, 8.83], [1.53, 1.53, 8.82], [1.53, 1.53, 10.98], [-0.0, 12.23, 10.97], [-6.12, 6.12, 13.12], [-4.59, 7.65, 13.14], [-4.58, 7.65, 15.26], [-6.12, 6.12, 15.29], [-6.12, 6.12, 17.33], [1.53, 1.52, 17.49], [1.53, 4.59, 6.74], [-0.0, 3.06, 6.64], [-0.0, 3.06, 8.83], [1.53, 4.59, 8.82], [1.53, 4.59, 10.98], [-0.0, 3.06, 10.97], [-0.0, 3.06, 13.12], [1.53, 4.59, 13.14], [1.54, 4.59, 15.27], [0.01, 3.06, 15.3], [0.02, 3.06, 17.34], [1.53, 4.59, 17.48], [1.53, 7.65, 6.74], [-0.0, 6.12, 6.64], [-0.0, 6.12, 8.83], [1.53, 7.65, 8.82], [1.53, 7.65, 10.98], [-0.0, 6.12, 10.97], [-0.0, 6.12, 13.12], [1.53, 7.65, 13.14], [1.54, 7.65, 15.26], [0.01, 6.12, 15.3], [0.02, 6.12, 17.34], [1.53, 7.65, 17.49], [1.53, 10.71, 6.74], [-0.0, 9.18, 6.64], [-0.0, 9.18, 8.83], [1.53, 10.71, 8.82], [-4.59, 4.59, 10.98], [-0.0, 9.18, 10.97], [-0.0, 9.18, 13.12], [-4.59, 4.59, 13.14], [-4.58, 4.59, 15.27], [0.0, 9.18, 15.29], [-0.0, 9.18, 17.33], [-4.58, 4.59, 17.47], [4.59, 4.59, 6.74], [3.06, 3.06, 6.64], [3.06, 3.06, 8.83], [4.59, 4.59, 8.82], [4.59, 4.59, 10.98], [-3.06, 9.18, 10.97], [3.06, 3.06, 13.12], [-1.53, 10.71, 13.13], [4.58, 4.59, 15.27], [3.06, 3.06, 15.33], [3.06, 3.06, 17.43], [-1.52, 10.71, 17.43], [4.59, 7.65, 6.74], [3.06, 6.12, 6.64], [3.06, 6.12, 8.83], [4.59, 7.65, 8.82], [-1.53, 1.53, 10.98], [3.06, 6.12, 10.97], [3.06, 6.12, 13.12], [4.59, 7.65, 13.13], [4.58, 7.65, 15.27], [3.06, 6.11, 15.33], [3.06, 6.12, 17.43], [4.59, 7.65, 17.41], [4.86, 6.63, 34.51], [3.46, 4.59, 34.48], [-4.04, 4.59, 34.32], [-0.4, 10.7, 33.38], [-4.95, 6.62, 33.32], [3.34, 4.59, 32.03], [5.41, 6.62, 31.79], [1.3, 10.7, 31.54], [3.47, 6.63, 30.37], [-0.99, 10.7, 30.31], [-3.39, 6.62, 29.08], [1.27, 10.7, 29.05], [-0.19, 0.51, 29.02], [3.53, 6.62, 27.79], [-0.93, 10.72, 27.71], [1.22, 10.68, 26.5], [3.27, 4.59, 26.27], [5.32, 6.64, 26.05], [-4.77, 6.61, 24.84], [-3.11, 4.6, 24.76], [0.62, 10.7, 23.41], [5.24, 6.59, 23.52], [3.72, 4.59, 23.4], [-4.82, 6.72, 22.15], [-3.25, 4.59, 22.16], [5.25, 6.28, 21.04], [1.44, 10.71, 19.52], [3.09, 4.59, 20.64], [-1.11, 10.7, 19.31], [1.24, 1.14, 19.44], [-1.26, 8.66, 34.51], [-2.66, 6.63, 34.48], [2.08, 6.62, 34.32], [-0.4, 6.62, 33.38], [1.17, 8.66, 33.32], [-2.78, 6.62, 32.03], [-0.71, 8.66, 31.79], [1.3, 6.62, 31.54], [-2.64, 8.66, 30.37], [-0.99, 6.62, 30.31], [2.73, 8.66, 29.08], [1.27, 6.62, 29.05], [-0.19, 8.67, 29.02], [-2.59, 8.66, 27.79], [-0.93, 6.64, 27.71], [1.22, 6.61, 26.5], [-2.85, 6.63, 26.27], [-0.8, 8.68, 26.05], [1.34, 8.65, 24.84], [3.01, 6.63, 24.76], [0.56, 6.61, 23.63], [-0.88, 8.69, 23.52], [-2.39, 6.62, 23.42], [1.3, 8.57, 22.15], [2.89, 6.62, 22.15], [-0.87, 9.01, 21.04], [0.24, 6.36, 20.93], [-2.89, 6.53, 20.68], [-1.25, 7.44, 19.29], [1.24, 8.04, 19.45], [-1.26, 4.59, 34.51], [3.46, 8.67, 34.48], [2.08, 2.55, 34.32], [-0.4, 2.55, 33.38], [1.17, 4.58, 33.32], [3.34, 8.66, 32.03], [-0.71, 4.59, 31.79], [1.3, 2.54, 31.54], [-2.64, 4.59, 30.37], [-0.99, 2.55, 30.31], [2.73, 4.59, 29.08], [1.27, 2.55, 29.05], [-0.19, 4.59, 29.02], [-2.59, 4.58, 27.79], [-0.93, 2.56, 27.71], [1.22, 2.53, 26.5], [3.27, 8.67, 26.27], [-0.8, 4.6, 26.05], [1.34, 4.57, 24.84], [-3.11, 8.67, 24.76], [0.56, 2.55, 23.63], [-0.91, 4.58, 23.43], [-2.39, 2.55, 23.42], [1.31, 4.59, 22.26], [-3.23, 8.67, 22.15], [-1.46, 4.59, 19.42], [0.24, 2.82, 20.94], [3.23, 8.76, 20.68], [-1.25, 1.74, 19.29], [1.08, 4.59, 19.4]], "largest_force_eV_per_A": 0.035}, "notes_on_the_results": {"warnings": ["The joined cell has rearranged, moving an atom of Al in CuAl by 1.6 Å, and another search could end elsewhere.", "The crystals have begun to react or mix, and the values include that. These atoms have lost at least half of their shortest bonds to their own crystal, and are bonded to the other: 1 Al of CuAl (from Cu to C)."]}, "run_times": ["structure search with the learned potential PET-MAD and D3 (186 atoms): 352 s on 16 vCPUs (AMD EPYC).", "r²SCAN+rVV10 relaxation of a slab in our DFT code, 7 runs (90 to 186 atoms): 46 to 728 s each on 16 vCPUs (AMD EPYC, Intel Xeon).", "r²SCAN+rVV10 single point of a slab in our DFT code, 7 runs (90 to 186 atoms): 83 to 1,676 s each on 16 vCPUs (AMD EPYC, Intel Xeon)."]}